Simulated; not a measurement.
{"formula": "MnFe(BO3)2", "space_group": "P-1", "property": "magnetic ground state among collinear orders", "method": {"name": "r²SCAN+U (U = 1.7 eV on Mn and 2.5 eV on Fe)", "program": "dft", "known_error": "On oxides and halides with a U in our tests, it told rightly whether a magnet has a net moment or is an antiferromagnet in 158 of 184, missed measured ordered moments by 0.3 μB on average, and gave an order to 10 of 11 that really have none. Its competing phases and elements may have used one too. Put on one zero, their energies agreed within 0.13 meV per atom in nine of ten, but about one magnetic run in fifty ended in another state."}, "notes": ["The moments are spins alone, and a site's is that within a sphere whose radius is about 0.4 of its atom's shortest bond.", "A label such as O3 counts that element's sites, in the structure's order.", "In our tests on oxides, the gap in r²SCAN with a U missed measured ones by 0.5 eV on average, and was about as often too wide as too narrow.", "With a U, an order of the d orbitals can distort a crystal far more than it really does."], "caution": "Some of these results are doubtful; see the notes after them.", "structure": {"cell": {"a": 4.577, "b": 4.613, "c": 5.45, "alpha": 89.64, "beta": 66.17, "gamma": 61.84}, "sites": [["Mn", "1a", 0, 0, 0], ["Fe", "1g", 0, 0.5, 0.5], ["B", "2i", 0.488, 0.7596, 0.2478], ["O", "2i", 0.1981, 0.0521, 0.2423], ["O", "2i", 0.2102, 0.236, 0.7552], ["O", "2i", 0.4762, 0.471, 0.2603]], "relaxed_in": "r²SCAN+U (U = 1.7 eV on Mn and 2.5 eV on Fe)", "starting_structure": "a calculated one from the Open Quantum Materials Database"}, "values": {"magnetic_order": "ferrimagnetic", "kind_of_order_is_decided_in_this_method": true, "net_moment_μB_per_formula_unit": 1.0, "magnetisation_T": 0.13, "site_moments_μB": {"Mn": -3.37, "Fe": 4.01, "O3": 0.05, "O2": 0.08, "O1": 0.07}, "list_of_orders": [{"order": "the ground state's order (spins opposed in all of the Fe–Mn pairs at 3.57 Å, all at 3.59 Å and all at 3.72 Å)", "energy_meV_per_magnetic_atom": -51}, {"order": "spins opposed in half of the Fe–Mn pairs at 3.57 Å, half at 3.59 Å and all at 3.72 Å", "energy_meV_per_magnetic_atom": -43}, {"order": "spins opposed in all of the Fe–Mn pairs at 3.57 Å, none at 3.59 Å and all at 3.72 Å", "energy_meV_per_magnetic_atom": -42}, {"order": "spins opposed in none of the Fe–Mn pairs at 3.57 Å, all at 3.59 Å and all at 3.72 Å", "energy_meV_per_magnetic_atom": -41}, {"order": "parallel spins", "energy_meV_per_magnetic_atom": 0}]}, "ground_state": {"method": "r²SCAN+U", "program": "dft", "energy_above_hull_meV_per_atom": 10}, "notes_on_the_results": {"notes": ["By their coarse meshes of k-points, the list's energies can be several meV off.", "The crystal's relaxation began in space group R-3 with 10 atoms in the primitive cell, and didn't keep that symmetry.", "Spins are opposed in all of the Fe–Mn pairs at 3.56 Å and in all at 3.58 Å.", "This is the lowest state found from 13 collinear starts. The list's distances and energies, per Mn or Fe atom, are from rougher runs with fewer k-points, on the structure relaxed from parallel spins. With the two compared states relaxed and with the full k-points, this state lies 56 meV per Mn or Fe atom below parallel spins. The list leaves out further states, from −34 up.", "The electrons with a U may settle in several states, and this is the lowest that a search found in this cell. The orbitals with a U have less symmetry than the starting structure, and the atoms were free to follow. A run that starts from free atoms' orbitals, with high parallel spins, ends instead in a metal. That lies 5 meV per atom above the lowest state that a search of the orbitals finds, with both on a starting guess that a learned potential had relaxed and DFT hadn't."]}}